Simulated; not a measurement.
{"formula": "NaGeSbO5", "space_group": "C2/c", "property": "Mössbauer parameters", "of": {"nucleus": "121Sb"}, "method": {"name": "r²SCAN", "program": "dft", "known_error": "In our tests its isomer shifts missed 16 measured ones by 0.5 mm/s on average, and its quadrupole couplings missed 83 measured ones of various elements, three of them Sb's, by 10% in the median."}, "notes": ["The parameters are for atoms at rest. Velocities are for the γ ray of 37.13 keV. The coupling is eQVzz, for the ground level's tabulated quadrupole moment Q of −543 mb (Stone, IAEA, INDC(NDS)-0833, 2021).", "The isomer shift is against InSb, from the density at the nucleus by a straight line that is fitted to the measured shifts of 16 sites. In our tests that line put InSb itself at +0.47 mm/s, and not at zero. How well it ranks similar crystals hasn't been tested.", "Spin–orbit coupling is left out, which can move the gradients at and beside Sb. In our tests it moved some heavy elements' by next to nothing, and Bi's in Bi₂Se₃ by over half.", "The remaining notes are on the crystal's structure and ground state.", "The gap in r²SCAN is typically 20 to 30% too narrow, by our tests."], "caution": "The crystal's structure or ground state is in some doubt; see the notes after the results.", "values": {"sites": {"Sb": {"isomer_shift_mm_per_s": 8.88, "quadrupole_coupling_mm_per_s": 3.3, "Vzz_1e21_V_per_m2": -7.53, "asymmetry": 0.56, "Vzz_axis": "at 13° to its shortest bond (to O)"}}}, "structure": {"cell": {"a": 6.742, "b": 8.904, "c": 7.248, "beta": 114.75}, "sites": [["Na", "4e", 0, 0.3331, 0.25], ["Ge", "4e", 0, 0.686, 0.25], ["Sb", "4a", 0, 0, 0], ["O", "4e", 0, 0.0785, 0.25], ["O", "8f", 0.1097, 0.2023, 0.6161], ["O", "8f", 0.192, 0.4368, 0.9213]], "relaxed_in": "r²SCAN", "starting_structure": "a measured one from the Crystallography Open Database"}, "ground_state": {"method": "r²SCAN", "program": "dft", "energy_above_hull_meV_per_atom": 0, "magnetic_order": "none"}, "notes_on_the_results": {"notes": ["By Löwdin's projections, Sb's valence shell holds 0.95 s and 1.73 p electrons, of which the p orbital along the axis of Vzz holds 0.58 electrons, and the two across it 0.58 each on average. These counts move charge from anions to cations, so they compare only between sites with like neighbours, and to about 0.03 electron. In our tests an imbalance of under 0.2 electron followed the gradient poorly. In a few test crystals an s electron was worth about −19 mm/s of shift, and a p electron +1.", "The remaining notes are on the crystal's structure and ground state.", "Learned potentials relaxed some other structures of this formula and put them higher, and DFT didn't calculate them, so one may still be lower."]}, "run_times": {"this_property": ["r²SCAN single point with electric field gradients (16 atoms, 245 k-points): 8 s on 16 vCPUs (AMD EPYC).", "r²SCAN single point (16 atoms, 245 k-points): 10 s on 16 vCPUs (AMD EPYC).", "Together these used 4.8 vCPU-minutes."]}}